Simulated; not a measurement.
{"material": "amorphous Nb₄₀Ti₃₄La₂₆ oxide", "family": "optical oxide films and glasses", "design": {"base": "Nb", "second": "La", "second_percent": 26, "third": "Ti", "third_percent": 34, "fourth": null, "fourth_percent": 0}, "nominal_atomic_percent": {"La": 8.47, "Nb": 13.03, "O": 67.43, "Ti": 11.07}, "method": "The learned potential PET-MAD-S 1.6 cooled 6 melts of about 102 atoms (starting temperature 3300 to 4200 K) at 72 to 92 K/ps, with its pressure corrected to DFT's, to 45% of their starting temperature, and then to 300 K in a few ps. r²SCAN+rVV10 then relaxed each glass's atoms and volume at 0 K. Springs kept the hot anions from pairing. So fast a quench leaves more disorder than a real glass has, and the composition may really crystallise or unmix. VASP then calculated the cells in r²SCAN+rVV10 at one k-point, without spin. A cell counts as relaxed if no force is over 0.15 eV/Å. A learned potential proposes how the ions follow a strain or a field, and directions in which it slides are pinned. That can leave one cell's modulus a fifth too high. The moduli are Voigt's averages, an upper bound. Neighbours are counted within 1.32 times the cation's usual distance to its three nearest anions, and their means are over the cations. The mean bond length averages each kind of bond's median. The formation energy is from the elements' crystals and molecules, whose runs had their own cutoff and k-meshes, with no correction. The electrons' responses are plain r²SCAN's. The spectrum is of independent electrons on a finer mesh, with the empty bands raised by HSE06's shift. Tauc's line is fitted where α is 30,000 to 200,000 per cm, and no gap is given where it ends well below the cells' lowest transitions. The index is at 633 nm, from ε∞ in a finite field, with that spectrum's dispersion.", "check_against_measurements": {"summary": "Against measurements on dense films and bulk glasses of oxides and oxynitrides, this method's mean error, and its root-mean-square error in a change, were: density 1% low and 5% (45 cases); Young's modulus 18% low and 21% (29 cases); index 1% high and 3% (34 cases); dielectric constant κ 3% low and 37% (76 cases); Tauc gap 13% low and 23% (31 cases, and 1 with no value). Over amorphous materials of all sorts, they were 1% high and 2% for 50 bond lengths, and 1% high and 13% for 53 coordination numbers. No formation energy or thermal conductivity was compared.", "properties": {"density": {"bar": "met", "least_change_taken_as_resolved": "12%"}, "Young's modulus": {"bar": "missed, with an error in a change of 21% (23% among films), against a bar of 11% and 64% for predicting no change", "least_change_taken_as_resolved": "26%"}, "refractive index": {"bar": "missed, with an error in a change of 4.1% among films, against a bar of 3.5% and 19% for predicting no change", "least_change_taken_as_resolved": "7%"}, "dielectric constant κ": {"bar": "missed, with an error in a change of 37% (45% among films), against a bar of 15% and 90% for predicting no change", "least_change_taken_as_resolved": "57%"}, "Tauc gap": {"bar": "missed, with an error in a change of 23%, against a bar of 9% and 39% for predicting no change", "least_change_taken_as_resolved": "26%"}, "mean bond length": {"bar": "missed, with an error in a change of 2.7% among films, against a bar of 2% and 22% for predicting no change", "least_change_taken_as_resolved": "4%"}, "mean coordination number": {"bar": "missed, with an error in a change of 13% (15% among films), against a bar of 10% and 69% for predicting no change", "least_change_taken_as_resolved": "17%"}}}, "density_g_per_cm3": {"mean": 4.834, "standard_error": 0.076, "cells": 6}, "youngs_modulus_gpa": {"mean": 79.439, "standard_error": 4.785, "cells": 6}, "refractive_index": {"mean": 2.169, "standard_error": 0.03, "cells": 4}, "static_dielectric_constant": {"mean": 23.82, "standard_error": 1.878, "cells": 4}, "tauc_gap_ev": {"mean": 4.303, "standard_error": 0.05, "cells": 4}, "mean_coordination": {"mean": 6.171, "standard_error": 0.087, "cells": 6}, "mean_bond_length_angstrom": {"mean": 2.144, "standard_error": 0.006, "cells": 6}, "formation_energy_ev_per_atom": {"mean": -3.266, "standard_error": 0.008, "cells": 6}, "reuss_lower_bound_on_youngs_modulus_gpa": 67.888, "neighbours": {"La": {"O": {"number": 8.058, "median_distance_angstrom": 2.529}}, "Nb": {"O": {"number": 5.688, "median_distance_angstrom": 1.97}}, "O": {"La": {"number": 1.017, "median_distance_angstrom": 2.529}, "Nb": {"number": 1.104, "median_distance_angstrom": 1.97}, "Ti": {"number": 0.859, "median_distance_angstrom": 1.914}}, "Ti": {"O": {"number": 5.284, "median_distance_angstrom": 1.914}}}, "spectrum": {"note": "Near and below the gap it includes the defect states that so fast a quench leaves.", "photon_energy_ev": [3.3, 3.8, 4.3, 4.8, 5.3, 5.8, 6.3, 6.8, 7.3], "epsilon_2": [0.0, 0.0, 0.05, 0.744, 2.571, 4.325, 5.118, 5.387, 5.262]}, "notes_on_the_results": {"remarks": ["HSE06's highest filled and lowest empty levels at Γ, which may be a defect's, lie 4.17, 4.02, 4.56, 4.41 eV apart in the cells. It puts the six levels on each side of the gap 1.14 eV further apart, on average, than r²SCAN does.", "Tauc's line is fitted to the cells' mean r²SCAN spectrum of independent electrons, raised by that much, where α is 30,000 to 200,000 cm⁻¹. α first reaches 10,000 cm⁻¹ at 4.45 eV and 100,000 cm⁻¹ at 4.95 eV.", "The cells' own indices are 2.233, 2.202, 2.100, 2.140, and those cells' mean density is 4.825 g/cm³."]}, "run_times": ["melt and quench on the learned potential PET-MAD-S 1.6 (with VASP's single points, to correct its pressure), 6 runs (101 to 104 atoms): 6,020 to 7,643 s each on 4 vCPUs (AMD EPYC, Intel Xeon).", "r²SCAN+rVV10 relaxation in VASP, 6 runs (101 to 104 atoms): 490 to 1,703 s each on 16 vCPUs (AMD EPYC, Intel Xeon).", "r²SCAN response to a field in VASP, 4 runs (101 to 104 atoms): 2,447 to 5,023 s each on 16 vCPUs (AMD EPYC, Intel Xeon).", "r²SCAN+rVV10 force constants in VASP, 4 runs (101 to 104 atoms): 728 to 1,877 s each on 16 vCPUs (AMD EPYC, Intel Xeon).", "r²SCAN+rVV10 elastic constants in VASP, 6 runs (101 to 104 atoms): 1,344 to 1,886 s each on 16 vCPUs (AMD EPYC, Intel Xeon).", "HSE06 levels in VASP, 4 runs (101 to 104 atoms): 437 to 588 s each on 16 vCPUs (AMD EPYC, Intel Xeon).", "r²SCAN optical spectrum in VASP, 4 runs (101 to 104 atoms): 830 to 1,570 s each on 16 vCPUs (AMD EPYC, Intel Xeon).", "r²SCAN response to a field in VASP (again, by damped steps, as the Born charges had missed their sum rule), 2 runs (101 to 102 atoms): 3,202 to 7,106 s each on 16 vCPUs (AMD EPYC, Intel Xeon)."]}